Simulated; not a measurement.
{"formula": "Li2Y2Ge3", "space_group": "Cmcm", "property": "plasma frequency and Fermi velocity", "method": {"name": "r²SCAN", "program": "The DFT code and BoltzTraP2 26.3.1", "known_error": "In our tests on 28 metals, its plasma frequencies missed the measured ones by 13% in the median and were mostly too high, most of all in the magnets Fe and FeSn, at 1.7 and 2.6 times the measured."}, "notes": ["BoltzTraP2 interpolated the bands from 6410 irreducible k-points. The sums over the Fermi surface are at 300 K, without spin–orbit coupling. The plasma frequency is Drude's, unscreened. All electrons are taken to have one mean free path λ, which isn't calculated. Correlations that make electrons heavier are left out."], "values": {"plasma_frequency_eV": 2.24, "rms_fermi_velocity_1e5_m_per_s": 4.19, "resistivity_times_mean_free_path_1e-16_ohm_m2": 44.4, "lowest_plasma_frequency_eV": 1.42, "highest_plasma_frequency_eV": 2.62, "resistivity_times_mean_free_path_along_best_axis_1e-16_ohm_m2": 32.5, "resistivity_times_mean_free_path_along_worst_axis_1e-16_ohm_m2": 108}, "structure": {"cell": {"a": 4.311, "b": 18.269, "c": 6.793}, "sites": [["Li", "8f", 0, 0.1924, 0.0613], ["Y", "4c", 0, 0.3437, 0.25], ["Y", "4c", 0, 0.5537, 0.25], ["Ge", "4c", 0, 0.7213, 0.25], ["Ge", "8f", 0, 0.063, 0.5648]], "relaxed_in": "r²SCAN", "starting_structure": "a calculated one, made by putting other elements into a structure from the Materials Project or the Crystallography Open Database and relaxing it with the learned potential PET-OMat"}, "ground_state": {"method": "r²SCAN", "program": "dft", "energy_above_hull_meV_per_atom": 0, "magnetic_order": "none"}, "notes_on_the_results": {"notes": ["The plasma frequency is 2.62 eV along a, 2.50 along c and 1.42 along b, with a root mean square of 2.24. On their own k-mesh, these sums have 0.21 states per eV and atom at the Fermi level.", "The resistivity times λ is 32.5 × 10⁻¹⁶ Ω m² along a, 36.4 along c and 108 along b, with a harmonic mean of 44.4."]}, "run_times": {"this_property": ["r²SCAN single point with band energies, 14 runs (14 atoms, 162 k-points): from 12 s (bands at 80 k-points) to 1.8 min (bands at 2,137 k-points) on 16 vCPUs (Intel Xeon), summing to 11 min.", "BoltzTraP2, band interpolation and Boltzmann transport, 5 runs (14 atoms, 5 bands): from 3 s (80 irreducible k-points) to 29 s (2,423 irreducible k-points) on 4 vCPUs (AMD EPYC), summing to 42 s.", "BoltzTraP2, band interpolation and Boltzmann transport (14 atoms, 5 bands, 6,410 irreducible k-points): 2.4 min on 32 vCPUs (AMD EPYC).", "Together these used 4.3 vCPU-hours."]}}